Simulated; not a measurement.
{"formula": "TlNbWO6", "space_group": "Imma", "property": "spin–orbit splittings at the band edges", "method": {"name": "r²SCAN with spin–orbit coupling", "program": "dft", "known_error": "In our tests on 11 semiconductors with no atom heavier than tellurium, r²SCAN's split-off energies were typically 5% under the measured ones (in Carrier and Wei, arXiv:cond-mat/0403409), while its gaps are usually too narrow, and its spin splittings have had only one test against measurement (Sakano et al., arXiv:1205.3005)."}, "notes": ["The bands, and so the gap, were made self-consistent with spin–orbit coupling, with no atom moved.", "The crystal has an inversion, which with time reversal keeps every level twofold, so no band's spins are split.", "Coordinates of k are in the reciprocal axes of the conventional cell.", "The remaining notes are on the crystal's structure and ground state.", "In a wide-gap oxide of Ti, V, Nb, Ta, Mo or W, the gap in r²SCAN is typically 0 to 15% below the measured edge of absorption, by our tests.", "With spin–orbit coupling a gap in r²SCAN is usually too narrow, so it needn't be nearer the real one than the gap without."], "caution": "Some of these results are doubtful; see the notes after them.", "structure": {"cell": {"a": 7.285, "b": 7.351, "c": 10.395}, "sites": [["Tl", "4e", 0, 0.25, 0.6651], ["Nb", "4a", 0, 0, 0], ["W", "4c", 0.25, 0.25, 0.25], ["O", "4e", 0, 0.25, 0.3071], ["O", "4e", 0, 0.25, 0.9333], ["O", "16j", 0.1892, 0.067, 0.1282]], "relaxed_in": "r²SCAN", "starting_structure": "a calculated one from the Materials Project"}, "values": {"r²SCAN_gap_without_the_coupling_eV": 3.22, "r²SCAN_gap_with_the_coupling_eV": 3.1, "valence_top_at": "near k = (0.01, 0.67, 0)", "conduction_bottom_at": "Γ", "valence_spin_splitting_meV": 0, "valence_spin_splitting_coefficient_α_eV_Å": 0, "conduction_spin_splitting_meV": 0, "conduction_spin_splitting_coefficient_α_eV_Å": 0}, "ground_state": {"method": "r²SCAN", "program": "dft", "energy_above_hull_meV_per_atom": 24, "magnetic_order": "none"}, "notes_on_the_results": {"notes": ["Without the coupling, the conduction edge at Γ has three levels within 45 meV. With it, the second pair of levels there lies 62 meV higher than the first, and the third 224 meV higher. The closest fit to one threefold level has a split-off energy of 191 meV, with the reverse of the coupling's sign in p orbitals. That doesn't count as a value, since without the coupling another level lies only 244 meV beyond them, and may be among those pairs.", "Without the coupling, the valence edge isn't a threefold level that lies clear of the other bands, so it gets no split-off energy.", "The remaining notes are on the crystal's structure and ground state.", "The crystal's relaxation moved far from the starting structure.", "The crystal lies 24 meV per atom above another structure of this formula, one from our own calculations in space group Ima2."]}, "run_times": {"this_property": ["r²SCAN+SOC single point with band energies (18 atoms, 45 k-points, with a search for the band edges over many further k-points): 13 s on 16 vCPUs (AMD EPYC)."]}}